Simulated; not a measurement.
{"formula": "Mg3ZnS4", "space_group": "P-43m", "property": "point defect", "of": {"defect": "F on S's site"}, "method": {"name": "HSE06 supercell at one k-point, with the atoms held where r²SCAN left them after a search in PBEsol, and corrected for its size", "program": "VASP 6.6.1, with our DFT code for the band gap and the permittivities, and pydefect 0.10.1 for the correction"}, "notes": ["Charges from +1 to −1 were calculated, in a supercell of 48 atoms whose images lie 9.7 Å apart. There, at one mean-value k-point, away from Γ, VASP relaxed twelve defect structures with PBEsol, and then, with r²SCAN, the best at each charge that the defect held. A relaxation stops, often at its first step in the second functional, once it is predicted to gain under 4 meV more in the first or 8 meV in the second, and that gain is counted. One that runs out of steps may have up to 50 meV left. The size correction (after Kumagai and Oba) uses a static permittivity of 6.8.", "Only the nearest neighbours are listed, so longer bonds may be left out.", "The remaining notes are on the crystal's structure and ground state.", "The gap in r²SCAN is typically 20 to 30% too narrow, by our tests."], "caution": "Some of these results are doubtful; see the notes after them.", "values": {"host_band_gap_eV": 4.1, "stable_charges": [1, -1], "further_charges_may_be_stable": true, "transition_levels": [{"charges": "+1/-1", "above_valence_band_eV": 3.4, "below_conduction_band_eV": 0.7}]}, "structure": {"cell": {"a": 5.594}, "sites": [["Mg", "3c", 0, 0.5, 0.5], ["Zn", "1a", 0, 0, 0], ["S", "4e", 0.2437, 0.2437, 0.2437]], "relaxed_in": "r²SCAN", "starting_structure": "a calculated one from the Alexandria database"}, "ground_state": {"method": "r²SCAN", "program": "our DFT code", "energy_above_hull_meV_per_atom": 35, "magnetic_order": "none"}, "notes_on_the_results": {"notes": ["VASP then ran HSE06 on four of the defect's structures and on the perfect cell, with the atoms held. Those are the states that were stable in r²SCAN or might become so, and the hybrid hasn't tested any other charge. The valence-band top is the perfect cell's highest level, moved by r²SCAN's step from its k-point to the true top, and the gap of 4.1 eV is HSE06's by our DFT code.", "As the Fermi level rises through the gap, the defect's charge goes from +1 to −1. (+1/−1) lies 3.40 eV above the valence-band top and 0.70 eV below the conduction-band bottom. It takes more than one electron at once, but there the charge 0 lies 0.04 eV higher, so near that a negative U isn't shown.", "Counting from the valence-band top, the study from r²SCAN's energies, in the same gap, has (+1/−1) at 3.35 eV.", "At a charge of +1, it has 3 Mg at 2.12 Å, where S had 1 Zn at 2.36 Å and 3 Mg at 2.44 Å (of which 1 Zn is now 3.74 Å away), and lies 0.7 Å off the site. At a charge of −1, it has 3 Mg at 1.98 to 2.10 Å, where S had 1 Zn at 2.36 Å and 3 Mg at 2.44 Å (of which 1 Zn is now 3.12 Å away), and lies 1.3 Å off the site.", "HSE06 often makes so wide a gap too narrow, by a few tenths of an eV or, in the widest, by over 2 eV, so levels may lie further from one edge or both than is given, and one just inside the true gap may be missed."], "on_the_method": {"known_error": "Twenty donors' levels were 0.13 eV from measured ones on average, but the eight deeper than 0.1 eV were 0.3 off and the worst 1.2."}}, "run_times": {"this_property": ["Our DFT code, r²SCAN single point (8 atoms, 54 k-points): 2 s on 4 vCPUs (AMD EPYC 9R45).", "Our DFT code, HSE06 single point (8 atoms, 32 k-points): 11 s on 16 vCPUs (AMD EPYC).", "Our DFT code, r²SCAN single point with band energies (8 atoms, 108 k-points, bands at 4 k-points): 6 s on 4 vCPUs (AMD EPYC).", "Our DFT code, r²SCAN DFPT Γ-point phonons, permittivity and Born charges with their ground state (8 atoms, 54 k-points, further k-points of its own for the field's response): 38 s on 4 vCPUs (AMD EPYC).", "pydefect, finite-size charge corrections, 16 runs: 2 to 3 s each on 4 vCPUs (AMD EPYC), summing to 34 s.", "Its runs, timed or not, include those on the perfect crystal, and the semilocal search for the defect's structures."]}}